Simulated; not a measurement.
{"formula": "Sc6Ni2Al", "space_group": "Immm", "property": "magnetic ground state among collinear orders", "method": {"name": "r²SCAN", "program": "dft", "known_error": "On metals of V to Ni other than oxides and halides in our tests, it told rightly whether a magnet has a net moment or is an antiferromagnet in 82 of 96, made strong magnets' net moments 14% too large on average, and gave moments to 13 of 22 that have no magnetic order. Its competing phases and elements may have used any of our builds. Put on one zero, their energies agreed within 0.13 meV per atom in nine of ten, but about one magnetic run in fifty ended in another state."}, "structure": {"cell": {"a": 8.778, "b": 8.791, "c": 9.257}, "sites": [["Sc", "8l", 0, 0.2952, 0.2353], ["Sc", "8m", 0.2026, 0, 0.1766], ["Sc", "8n", 0.2837, 0.315, 0], ["Ni", "4g", 0, 0.1497, 0], ["Ni", "4i", 0, 0, 0.3742], ["Al", "2b", 0, 0.5, 0.5], ["Al", "2d", 0.5, 0, 0.5]], "relaxed_in": "r²SCAN", "starting_structure": "a calculated one from the Alexandria database"}, "values": {"magnetic_order": "none", "kind_of_order_is_decided_in_this_method": true, "net_moment_μB_per_formula_unit": 0.0}, "ground_state": {"method": "r²SCAN", "program": "dft", "energy_above_hull_meV_per_atom": 0}, "notes_on_the_results": {"notes": ["No lower state came from starting with parallel or opposed spins."]}}